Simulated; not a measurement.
{"formula": "Ni2IrPd", "space_group": "P4/mmm", "property": "relaxed structure and formation energy", "method": {"name": "r²SCAN", "program": "dft", "known_error": "On magnetic metals in our tests, it missed measured formation enthalpies by 0.08 eV per atom and volumes by 2% on average. Its competing phases and elements may have used any of our builds. Put on one zero, their energies agreed within 0.13 meV per atom in nine of ten, but about one magnetic run in fifty ended in another state."}, "notes": ["A learned potential took the relaxation's first steps, and DFT finished it. No distortion of lower symmetry was looked for, except any that an order of spins or orbitals brings, so the crystal may be unstable against one.", "The values with spin–orbit coupling rest on a further run, with no atom moved and the spins started along c. All the others leave it out.", "The hull is built from a list of measured and predicted phases of these elements, in the same method. Most of those were relaxed by a learned potential and then loosely by DFT, which in a few left the potential's cell as it was.", "In our tests the cohesive energies of 22 transition metals missed by 0.4 eV per atom on average, and a compound carries its elements' errors in proportion.", "The states at the Fermi level are averaged over about 0.1 eV.", "The formation energy is relative to ferromagnetic fcc Ni, fcc Ir and fcc Pd (ferromagnetic in r²SCAN, unlike the real metal; the moments lower that metal by about 10 meV per Pd atom).", "Our list of phases has no other structure of this formula, so none was compared.", "r²SCAN can give a metal moments that are too large, or that the real one lacks, and can choose the wrong order."], "structure": {"cell": {"a": 2.668, "c": 7.121}, "sites": [["Ni", "2g", 0, 0, 0.2433], ["Ir", "1c", 0.5, 0.5, 0], ["Pd", "1d", 0.5, 0.5, 0.5]], "relaxed_in": "r²SCAN", "before_relaxation": {"source": "a calculated one from the Alexandria database", "space_group": "P4/mmm", "cell": {"a": 2.683, "c": 7.223}, "sites": [["Ni", "2g", 0, 0, 0.2412], ["Ir", "1c", 0.5, 0.5, 0], ["Pd", "1d", 0.5, 0.5, 0.5]]}}, "values": {"formation_energy_eV_per_atom": 0.037, "energy_above_hull_meV_per_atom": 55, "cohesive_energy_eV_per_atom": 5.1, "band_gap_eV": 0.0, "states_at_fermi_level_per_eV_per_atom": 0.82, "unenhanced_sommerfeld_coefficient_mJ_per_K2_per_mol_of_atoms": 1.93, "density_g_per_cm3": 13.62, "volume_Å3_per_atom": 12.68, "magnetic_order": "antiferromagnetic", "kind_of_order_is_decided_in_this_method": true, "net_moment_μB_per_formula_unit": 0.0, "formation_energy_with_spin_orbit_eV_per_atom": 0.03, "band_gap_with_spin_orbit_eV": 0.0, "states_at_fermi_level_with_spin_orbit_per_eV_per_atom": 0.87, "dimensions_of_bonding": 3, "is_polar": false, "nearest_neighbours_Å": {"Ni–Ir": 2.56, "Ni–Pd": 2.63}, "neighbours": {"Ni": "4 Ir at 2.56 Å, 4 Pd at 2.63 Å and 4 Ni at 2.67 Å [cuboctahedron]", "Ir": "8 Ni at 2.56 Å and 4 Ir at 2.67 Å [cuboctahedron]", "Pd": "8 Ni at 2.63 Å and 4 Pd at 2.67 Å [cuboctahedron]"}, "shortest_distances_of_other_pairs_Å": {"Ir–Pd": 3.56}, "lowest_mixture_of_other_formulas": [{"formula": "NiIr", "space_group": "I4_1/amd", "share_of_atoms": 0.5, "formation_energy_eV_per_atom": -0.021, "structure_is_from": "Alexandria"}, {"formula": "NiPd3", "space_group": "P4/mmm", "share_of_atoms": 0.333, "formation_energy_eV_per_atom": -0.023, "structure_is_by_analogy": true}, {"formula": "Ni", "share_of_atoms": 0.167}], "energy_above_that_mixture_meV_per_atom": 55}, "run_times": {"relaxation_and_ground_state": ["The learned potential PET-OMat, first guess at the structure, which DFT may not use (4 atoms): 6 s on 4 vCPUs (AMD EPYC).", "r²SCAN single point, 17 runs: from 6 s (4 atoms, 864 k-points, light settings) to 35 s (8 atoms, 486 k-points, spin-polarised, light settings) on 4 vCPUs (AMD EPYC), summing to 5.2 min.", "r²SCAN single point, 5 runs (spin-polarised): from 14 s (8 atoms, 432 k-points, light settings) to 20 s (8 atoms, 2,028 k-points) on 16 vCPUs (AMD EPYC), summing to 85 s.", "r²SCAN relaxation, 2 runs (4 atoms, 726 k-points, spin-polarised): 17 s (5 steps) and 25 s (6 steps) on 4 vCPUs (AMD EPYC).", "r²SCAN relaxation, 5 runs (spin-polarised): from 16 s (8 atoms, 384 k-points, 6 steps) to 28 s (4 atoms, 4,056 k-points, 4 steps) on 16 vCPUs (AMD EPYC), summing to 1.7 min.", "r²SCAN single point with band energies (8 atoms, 2,028 k-points, bands at 205 k-points, spin-polarised): 24 s on 16 vCPUs (AMD EPYC).", "r²SCAN single point with density of states (8 atoms, 216 k-points, 1,728-point k-mesh for the density of states, spin-polarised): 10 s on 16 vCPUs (AMD EPYC).", "r²SCAN+SOC single point with density of states (8 atoms, 216 k-points, 1,728-point k-mesh for the density of states): 39 s on 16 vCPUs (AMD EPYC).", "Together these used 93 vCPU-minutes."]}}